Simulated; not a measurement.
{"formula": "Zn2SnSiAs4", "space_group": "I-4", "property": "band gap", "method": {"name": "HSE06, without phonons or spin–orbit coupling, but for the values that name the coupling", "program": "dft", "known_error": "In our tests on 150 semiconductors to which it gave 1 to 4 eV, HSE06 missed the measured gap by 0.3 eV on average, and was up to about 1 eV too narrow in ionic ones."}, "notes": ["The change that spin–orbit coupling makes to the gap is from HSE06 made self-consistent with it.", "In our tests on 16 gaps under 4 eV, HSE06 with the coupling was 0.2 eV narrower than measured on average, and it can be 1 eV narrower in an ionic crystal."], "values": {"band_gap_eV": 1.37, "gap_type": "direct", "valence_top_at": "Γ", "conduction_bottom_at": "Γ", "least_direct_gap_eV": 1.37, "band_gap_with_spin_orbit_eV": 1.26, "least_direct_gap_with_spin_orbit_eV": 1.26}, "structure": {"cell": {"a": 5.731, "c": 11.359}, "sites": [["Zn", "2a", 0, 0, 0], ["Zn", "2c", 0, 0.5, 0.25], ["Sn", "2b", 0, 0, 0.5], ["Si", "2d", 0, 0.5, 0.75], ["As", "8g", 0.2298, 0.2454, 0.8672]], "relaxed_in": "r²SCAN", "starting_structure": "a calculated one from the Open Quantum Materials Database"}, "ground_state": {"method": "r²SCAN", "program": "dft", "energy_above_hull_meV_per_atom": 7, "band_gap_eV": 0.98, "band_gap_with_spin_orbit_eV": 0.88, "magnetic_order": "none"}, "run_times": {"this_property": ["HSE06 single point with band energies (8 atoms, 75 k-points, bands at 3 k-points): 2.5 min on 16 vCPUs (Intel Xeon).", "HSE06 single point (8 atoms, 16 k-points): 9 s on 16 vCPUs (AMD EPYC).", "HSE06+SOC single point (8 atoms, 16 k-points): 38 s on 16 vCPUs (AMD EPYC).", "Together these used 52 vCPU-minutes."]}}